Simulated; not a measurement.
{"kind": "the pinning of a ferroelectric domain wall by a point defect", "material": "Hf₀.₅Zr₀.₅O₂ (ordered, in planes that alternate along c)", "phase": "the polar orthorhombic phase (Pca2₁), with its long axis a, its polar and spacer layers of oxygen stacked along b, and its polar axis c. Its non-polar parent is taken as the cubic fluorite", "condition": "a bulk crystal strained across its polar axis, by +1% in both directions, with c relaxed, as in a film", "wall": "180° wall on (010), with the tetragonal pattern kept and the polar layers in register", "domains": "B is A under the operation (−a,b,−c) about a cation's site of the cubic fluorite. The tetragonal pattern is the oxygen columns' alternating shift along a.", "route": "As the wall moves, each oxygen stays within its own tetrahedron of cations.", "defect": "Si in place of Hf, neutral", "site": "at (0, 0, 0) of the non-polar parent's cell", "method": "Plane-wave PAW DFT at 0 K, with no applied field and no zero-point energy, in our DFT code, whose builds are named with the runs below. The main method is r²SCAN+rVV10, on whose forces the structures were relaxed. The periodic cell has 216 sites and two walls, and is 46 Å long. Its vectors are held at the clean cell's, midway through a step. The defect repeats every 7.3 Å along the wall, one to 53 Å², and every energy is for that area. One wall was put at 4 places, 5.1 Å apart. At each, the defect began on its own site, wherever the switching had carried that, and its diffusion wasn't searched. Deep in a domain the defect lies 14.1 Å or more from either wall. Each time DFT relaxed it, the learned potential PET-MAD then relaxed 11 shaken copies, and DFT tried the lowest other forms that it found, and those from the wall's other places, if any. PET-MAD also relaxed up to 12 starts each time with one nearby oxygen moved by about 1 Å. DFT tried up to three low forms from those, and any like forms from the other places, short of a hop, which lowered none of the structures. At its lowest place, the host's moves and any empty site count from a clean cell whose wall lies only about there, which can shift them by 0.1 Å or more. A climbing elastic band joins each place to the next. It began on the clean wall's path, and on another too where PET-MAD found a lower one from other orders of the moving rows. The values in r²SCAN, PBEsol, LDA and HSE06 are single points on the main method's structures, stretched to each one's own lattice, which tend to agree better than separate relaxations would. At this wall the LDA can favour the form halfway through a step, where it usually has no point. So its barriers, which count from a band's ends, can lie far under its highest climbs, as they did by 21 to 69% in three alloys that are rich in Zr. Our DFT code's energies are on a shifted 2×2×1 k-mesh, at a cutoff of 540 eV (510 in HSE06). Its search for lower electronic states was on for each of those points, which were closed shells, without spin.", "numerical_checks": "For 55 cases in AlN, GaN and ZnO, a cell of 1.5 or 2 times the area, with longer columns, changed 54 bindings by 0.012 eV on average (7% of their mean size, and 0.15 eV at most, though some under 0.04 eV rose by half or more), and one by 0.22 eV, or 46% (GaN's N vacancy with a charge of +3, which took another form in the wider cell). But the barrier through the defect, less the clean wall's, fell in 46 of the 47 that have one, on average by about 100% of its mean size, and in nine enough to change its sign. For three defects in PbTiO₃, at 2.25 times the area, those two changes were 27% and 87%. For six at HfO₂'s Pbca wall, at twice the area, they were 7% and 104%, and for a charged vacancy the second changed sign. At another of HfO₂'s (010) walls three bindings fell by 8 to 38%, most for a charged vacancy that had held the wall partway through a step. So barriers, and such bindings, hold only for the cell that is named. Other walls of fluorites, and the niobates, hadn't been compared so. In 16 cases VASP's bindings on the same structures differed by 4% on average. Three times as many shaken copies changed none of 15 defects in AlN, HfO₂ and PbTiO₃ by over 1 meV, but shakes can miss a lower form altogether. Only fluorites can have had such starts, and the method says if they did. ", "series": ["The 180° wall on (010), with the tetragonal pattern kept and the polar layers in register, moving so that each oxygen stays within its own tetrahedron of cations, in Hf₀.₅Zr₀.₅O₂ (ordered, in planes that alternate along c), a bulk crystal strained across its polar axis, by +1% in both directions, with c relaxed, as in a film, with a defect at (0, 0, 0) of the non-polar parent's cell, in a supercell of 216 sites, changing the defect", "The 180° wall on (010), with the tetragonal pattern kept and the polar layers in register, moving so that each oxygen stays within its own tetrahedron of cations, in Hf₀.₅Zr₀.₅O₂ (ordered, in planes that alternate along c), with Si in place of Hf, neutral, at (0, 0, 0) of the non-polar parent's cell, changing the biaxial strain"], "lab_check": "No measured wall energy, barrier or binding energy was found for HfO₂ or ZrO₂, so these values are unchecked. Of the first twelve 180° walls calculated in Hf₀.₅Zr₀.₅O₂, the main method's lowest is the one that is locally Pbca, which is the one that has been imaged (PMC8814215). That is a weak test, since earlier calculations agree. A preprint's line scans find more La at two of HfO₂'s walls than in the domains (arXiv:2603.15041), and our mark, set beforehand, was that La paired with a vacancy binds by over 0.05 eV at more than half of the walls. It does so at four of the six that were calculated, one of them by only 0.07 eV, and the other two give no binding, since the vacancy hops. That too is weak, as it tests only a sign, and our rule for telling a hop was settled after those runs.", "doubts": ["The defect's own distortion blurs where the wall lies, so the wall's places are only numbered, as the bands join them. A wall can slide as it relaxes, and several starts can end as one, so the numbered places needn't be those where it was put, nor evenly spaced."], "frame": "The wall lies in the xy plane, with the domain A above it and B below, and a step moves it upwards, so that B grows. From the non-polar parent, A's cations are shifted against its anions towards +x, and B's towards −x, and at a 90° wall both towards +z as well. A row is a line of atoms along x.", "meanings": "The binding energy is how far the lowest of the wall's places lies below the defect deep in the domain that it prefers. It's about zero or negative for a defect that repels the wall. The highest climb is the largest rise from any place to a later one as the wall passes, where steps beyond those calculated are taken to have the clean barrier.", "binding_energy_eV": {"r²SCAN+rVV10": 0.84, "r²SCAN": 0.737, "PBEsol": 0.79, "LDA": 0.927, "HSE06": 0.695}, "energy_deep_in_B_less_that_deep_in_A_eV": {"r²SCAN+rVV10": 0.0, "r²SCAN": 0.001, "PBEsol": 0.001, "LDA": 0.0, "HSE06": 0.0}, "clean_wall's_barrier_eV": {"r²SCAN+rVV10": 0.187, "r²SCAN": 0.203, "PBEsol": 0.179, "LDA": 0.138, "HSE06": 0.206}, "highest_climb_to_pass_the_defect_upwards_and_downwards_eV": {"r²SCAN+rVV10": [1.027, 1.026], "r²SCAN": [0.941, 0.941], "PBEsol": [0.97, 0.969], "LDA": [1.065, 1.065], "HSE06": [0.902, 0.901]}, "agreement": "The methods agree on the sign of the defect's binding energy to the wall, and span 25% of the largest value. The methods agree on the sign of the highest climb to pass the defect, in the harder direction, less the clean wall's barrier, and span 25% of the largest value.", "as_the_wall_passes": {"states": ["defect deep in A", "wall at place 1", "top of band 1", "wall at place 2", "top of band 2", "wall at place 3", "defect deep in B"], "energies_eV": {"r²SCAN+rVV10": [0.0, 0.122, 0.12, -0.84, -0.238, -0.236, 0.0], "r²SCAN": [0.0, 0.161, 0.16, -0.737, -0.12, -0.117, 0.001], "PBEsol": [0.0, 0.014, 0.012, -0.79, -0.359, -0.36, 0.001], "LDA": [0.0, -0.001, -0.003, -0.927, -0.469, -0.475, 0.0], "HSE06": [0.0, 0.131, 0.13, -0.695, -0.147, -0.146, 0.0]}}, "in_r²SCAN+rVV10": {"clean_wall_energy_mJ_per_m2": 322, "single_domain": {"lattice_Å": {"a": 5.303, "b": 5.089, "c": 5.032}, "tensile_stress_GPa": {"a": 4.4, "b": 4.6, "c": 0.0}, "change_of_polarisation_as_the_wall_passes_by_Berry_phases_µC_per_cm2": 100.6}, "deep_in_A": {"Si in place of Hf": {"distances_to_the_nearest_counter_ions_Å": [1.67, 1.68, 1.69, 1.69, 2.67, 2.67, 2.68, 2.81], "Bader_charge": 3.3}, "furthest_move_of_a_host_atom": "O, by 0.84 Å"}, "deep_in_B": {"Si in place of Hf": {"distances_to_the_nearest_counter_ions_Å": [1.67, 1.68, 1.69, 1.69, 2.67, 2.67, 2.69, 2.81], "Bader_charge": 3.3}, "furthest_move_of_a_host_atom": "O, by 0.84 Å"}, "at_the_lowest_of_the_wall's_places": {"Si in place of Hf": {"distances_to_the_nearest_counter_ions_Å": [1.67, 1.68, 1.68, 1.7, 2.67, 2.72, 2.72, 2.73], "Bader_charge": 3.3}, "furthest_move_of_a_host_atom": "O, by 0.79 Å"}}, "from_the_last_filled_level_to_the_first_empty_one_on_the_k-mesh_deep_in_A_deep_in_B_and_at_the_lowest_place_eV": {"r²SCAN+rVV10": [4.46, 4.46, 4.4], "HSE06": [5.59, 5.59, 5.52], "with_the_walls_and_no_defect": {"r²SCAN+rVV10": 4.42, "HSE06": 5.54}}, "structure_in_r²SCAN+rVV10": {"about": "The atoms within 3.9 Å of the defect at the lowest of the wall's places, in Å from it.", "atoms": ["Si 0.000 0.000 0.000", "O 0.924 -0.837 -1.114", "O 1.093 0.887 0.922", "O -1.117 0.901 -0.882", "O -0.973 -0.924 1.038", "O 1.470 -1.700 1.444", "O 1.380 1.738 -1.573", "O -1.506 -1.724 -1.478", "O -1.360 1.663 1.691", "Zr 2.382 -0.035 2.478", "Zr 2.401 0.077 -2.516", "Zr -2.438 -0.043 2.502", "Zr -2.449 0.025 -2.497", "Zr -2.424 2.553 0.170", "Hf -0.039 -2.494 2.514", "Zr 2.468 2.590 -0.077", "Hf -0.022 -2.647 -2.500", "O 0.686 -0.647 3.544", "Zr -2.565 -2.714 -0.077", "Hf -0.037 2.838 -2.506", "Zr 2.608 -2.750 0.170"]}, "notes_on_the_results": {"doubts": ["Deep in A the defect shifted 1 of the rows beside it by over a third of a reversal.", "Deep in B the defect shifted 1 of the rows beside it by over a third of a reversal."]}, "run_times": ["r²SCAN+rVV10 relaxation of the unit cell in our DFT code, with starts or steps proposed by the learned potential PET-MAD, and its Berry phases, 2 runs (12 atoms): 55 to 118 s each on 8 vCPUs (AMD EPYC).", "r²SCAN+rVV10 relaxations and elastic bands of a clean wall in our DFT code, with starts or steps proposed by the learned potential PET-MAD and a rough term for long-range fields (108 atoms): 3,189 s on 16 vCPUs (Intel Xeon).", "r²SCAN+rVV10 single points in our DFT code, with a search for lower electronic states, 3 runs (108 to 216 atoms): 496 to 1,699 s each on 16 vCPUs (AMD EPYC).", "r²SCAN+rVV10 relaxations and elastic bands of the clean wall in the defect's cell, in our DFT code, with starts or steps proposed by the learned potential PET-MAD (216 atoms): 3,332 s on 32 vCPUs (Intel Xeon).", "r²SCAN+rVV10 relaxations of the defect with the wall at one place, in our DFT code, with starts or steps proposed by the learned potential PET-MAD, 6 runs (216 atoms): 451 to 1,568 s each on 16 vCPUs (AMD EPYC, Intel Xeon).", "r²SCAN+rVV10 relaxations in our DFT code, where the defect's forms at the wall's places differed, from each other's (216 atoms): 3,082 s on 16 vCPUs (AMD EPYC).", "a search by the learned potential PET-MAD for forms of the defect with one anion moved far, and r²SCAN+rVV10 relaxations in our DFT code of any low ones, 6 runs (216 atoms): 91 to 614 s each on 16 vCPUs (AMD EPYC, Intel Xeon).", "r²SCAN+rVV10 elastic bands of one step of the wall, in our DFT code, with starts or steps proposed by the learned potential PET-MAD, 2 runs (216 atoms): 2,444 to 5,297 s each on 16 vCPUs (AMD EPYC, Intel Xeon).", "r²SCAN relaxation of the unit cell in our DFT code, with starts or steps proposed by the learned potential PET-MAD, and its Berry phases, 2 runs (12 atoms): 61 to 97 s each on 8 vCPUs (AMD EPYC).", "r²SCAN single points in our DFT code, with a search for lower electronic states, 2 runs (216 atoms): 2,207 to 2,855 s each on 16 vCPUs (Intel Xeon).", "PBEsol relaxation of the unit cell in our DFT code, with starts or steps proposed by the learned potential PET-MAD, and its Berry phases, 2 runs (12 atoms): 62 to 91 s each on 8 vCPUs (AMD EPYC).", "PBEsol single points in our DFT code, with a search for lower electronic states, 2 runs (216 atoms): 517 to 634 s each on 16 vCPUs (Intel Xeon).", "LDA relaxation of the unit cell in our DFT code, with starts or steps proposed by the learned potential PET-MAD, and its Berry phases, 2 runs (12 atoms): 55 to 94 s each on 8 vCPUs (AMD EPYC).", "LDA single points in our DFT code, with a search for lower electronic states, 2 runs (216 atoms): 250 to 419 s each on 16 vCPUs (AMD EPYC, Intel Xeon).", "HSE06 relaxation of the unit cell in our DFT code, with starts or steps proposed by the learned potential PET-MAD, 2 runs (12 atoms): 60 to 105 s each on 8 vCPUs (AMD EPYC).", "HSE06 single points in our DFT code, with a search for lower electronic states, 2 runs (216 atoms): 3,801 to 7,949 s each on 32 vCPUs (Intel Xeon)."]}